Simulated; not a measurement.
{"formula": "Lu2Mo4O15", "space_group": "P2_1/c", "property": "large polarons", "method": {"name": "r²SCAN, by Fröhlich's model and Feynman's solution of it, from the band masses, the Born charges and the vibrations at Γ", "program": "dft", "known_error": "In our tests on six simple semiconductors and halides, the electrons' coupling lay within 20% of the value that follows from measurements in five (listed by Devreese, arXiv:cond-mat/0004497) and was half of it in CuCl (whose measured phonon we took from memory), and holes, edges of d or f bands and compounds of Pb, Bi or Po weren't tested."}, "notes": ["r²SCAN puts lutetium's filled 4f level too high, which may make the holes too heavy. In our tests on 66 wide-gap oxides of Lu, their conductivity mass in r²SCAN was typically 1.5 times that on HSE06's bands, and in 20 it was over twice that.", "Masses are in electron masses, at the polar phonons' energy from each band edge, and α is the Fröhlich coupling. The model leaves out short-range forces, which can trap a carrier whatever its α.", "Here k is in the reciprocal vectors of the cell that is given.", "The remaining notes are on the crystal's structure and ground state.", "In a wide-gap oxide of Ti, V, Nb, Ta, Mo or W, the gap in r²SCAN is typically 0 to 15% below the measured edge of absorption, by our tests."], "values": {"electron_frohlich_coupling": 4.75, "electron_polaron_binding_meV": 275, "electron_polaron_mass_m_e": 13, "hole_frohlich_coupling": null, "hole_polaron_binding_meV": null, "hole_polaron_mass_m_e": null, "mean_longitudinal_polar_phonon_meV": 54}, "structure": {"cell": {"a": 6.743, "b": 9.487, "c": 10.467, "beta": 105}, "sites": [["Lu", "4e", 0.2894, 0.0225, 0.7249], ["Mo", "4e", 0.1196, 0.0969, 0.1568], ["Mo", "4e", 0.4211, 0.7432, 0.9902], ["O", "2a", 0, 0, 0], ["O", "4e", 0.0493, 0.0295, 0.2944], ["O", "4e", 0.1125, 0.2198, 0.6472], ["O", "4e", 0.256, 0.6353, 0.3825], ["O", "4e", 0.2808, 0.6524, 0.0845], ["O", "4e", 0.3793, 0.0559, 0.1835], ["O", "4e", 0.3779, 0.1657, 0.8993], ["O", "4e", 0.475, 0.1242, 0.603]], "relaxed_in": "r²SCAN", "starting_structure": "a calculated one from the Materials Project"}, "ground_state": {"method": "r²SCAN", "program": "dft", "energy_above_hull_meV_per_atom": 0, "magnetic_order": "none"}, "notes_on_the_results": {"notes": ["ε∞ is 3.53 and ε₀ is 8.76, and 1/ε∞ − 1/ε₀, as a mean over directions, is 0.169. The longitudinal polar modes that screen most lie between 24 and 123 meV. One mean stands for them only roughly.", "Electrons, at Γ: the conductivity mass is 3.5, and α uses ⟨√m⟩² = 2.7. Summed over the polar modes, α is 4.75, and with a mean phonon of 54 meV the length √(ħ/2mω) is 5.1 Å. The polaron is bound by 275 meV, and its mass is 13. So heavy a carrier, with so short a length, may really be a small polaron, which this model doesn't describe. Another valley at the zone-boundary point k = (0.5, 0, 0), 0.07 eV further from the gap, is left out.", "Holes, at the zone-boundary point k = (0.5, 0, −0.5): the conductivity mass is 14, and α uses ⟨√m⟩² = 15, over 2 bands. Summed over the polar modes, α is 10.84, and with a mean phonon of 55 meV the length √(ħ/2mω) is 2.2 Å. The polaron is bound by 837 meV, and its mass is 6000. With the band's anisotropy, the coupling adds to the polaron's mass, to first order, as α = 16.74 would in a round band. The bands' mixing, which is left out, would make the polaron heavier. By direction and band, the masses run from about 3.3 to 220 or more, so one mass stands for them only roughly. The polaron's binding and mass are unsure, since so strongly coupled a carrier may well trap itself and hop, which a large polaron's model doesn't describe. The conductivity mass and the polaron's mass are unsure, since they depend on how the band is interpolated and averaged between the calculated directions. None of these numbers for the holes counts as a value, since in some directions their band turns back short of the energy at which its mass is fitted, so that the fitted masses jump from one direction to the next, and since in r²SCAN another valley at a point near k = (0, 0.49, 0), or a flat stretch of the band, lies within 0.05 eV of their edge, and the model leaves that out.", "Each band within 0.12 eV of an edge is calculated out to 0.4 Å⁻¹ from it, and interpolated smoothly between the calculated directions. The conductivity mass is from the carriers' mean squared speed in those bands, by Boltzmann's weights. Their kT is set to two fifths of the phonons' energy, so that a parabolic band's current would be carried at that energy.", "For the coupling and the range of masses, a band is taken as a parabola in each direction, which understates α and the polaron's mass where it flattens further out. Where it doesn't reach the phonons' energy, the parabola is fitted where it comes nearest to that, and is rough. In the coupling, a split-off band counts by its Boltzmann factor at 300 K, or is left out if it's over 0.04 eV away and flat in some direction. A polaron's mass is the conductivity mass times the factor that Feynman's whole solution gives for the ellipsoid that best fits its band."]}, "run_times": {"this_property": ["r²SCAN DFPT Γ-point phonons, permittivity and Born charges with their ground state (42 atoms, 20 k-points, further k-points of its own for the field's response): 4.1 min on 16 vCPUs (AMD EPYC).", "r²SCAN single point with band energies, 8 runs (42 atoms, 20 k-points): from 10 s (bands at 1 k-point) to 74 s (bands at 105 k-points) on 16 vCPUs (AMD EPYC), summing to 3.7 min.", "Together these used 2.1 vCPU-hours."]}}